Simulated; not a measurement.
{"material": "P4/mmm FePt(101) on Pm-3m MgAg(111)", "family": "joints between two conductors", "design": {"substrate": "MgAg", "film": "FePt", "fit": 1}, "method": "One abrupt interface between two stoichiometric slabs in vacuum, at 0 K, with the film strained to the substrate. Indices are on the axes of each space group's standard setting. Each crystal was relaxed beforehand in r²SCAN+rVV10 in VASP. The learned potential PET-MAD ranked its faces and endings, and with D3 chose the arrangement, and but for magnetic metals and some other magnets set the film's thinning and inner displacements and each slab's far face, which DFT holds as they are. r²SCAN+rVV10 in our DFT code (PAW, 480 eV, dipole correction) relaxed up to 6 Å on each side of the interface, and the same atoms of each slab alone, for up to three pairs of endings. The values are those of the pair with the highest work of separation less the cost of its two cuts, which is the potential's less what the bare slabs gain in DFT.", "check_against_measurements": {"summary": "The works were compared with published values for 30 pairs. The 6 pairs of solid elements, whose values rest on estimated surface energies, were 0.27 J/m² off (root mean square), but the 24 of a metal on a carbide, nitride or boride, mostly measured as liquid drops and then raised by 28% (the median by which the solid metals' calculated surface energies exceed their liquids' measured surface tensions), were 1.3 J/m² too high on average, and their differences hardly beat predicting none (1.15 against 1.26 J/m²). The work functions of 41 faces, nearly all of elements, were 0.31 eV off, and 0.11 eV too low on average. Works between other compounds, and the distance, are unchecked. About a fifth of the library was added after this comparison: most of its magnets, ordered alloys and semimetals, every crystal of over 24 atoms, and those with Pr, Nd or a noble gas.", "properties": {"work of separation": {"bar": "missed, with an error in a change of 1.18 J/m², against a bar of 0.45 and 1.44 for predicting no change", "least_change_taken_as_resolved": "1.45 J/m²"}, "contact potential": {"bar": "missed, with an error in a change of 0.41 eV, against a bar of 0.30 and 0.82 for predicting no change", "least_change_taken_as_resolved": "0.45 eV"}}}, "warnings": ["Nothing tests how far the two crystals would react in time, or whether this interface could be grown. Other faces, endings or oxygen contents can give very different values."], "substrate": {"formula": "MgAg", "space_group": "Pm-3m", "lattice_lengths_A": [3.286, 3.286, 3.286], "face": "(111)", "cells_in_the_ending": 1, "outer_planes_before_relaxing": "Ag, Mg at 0.9 Å, Ag at 1.9 Å, Mg at 2.8 Å", "on_the_relaxed_bare_face": "each element's outermost atom lies at a depth of 0.0 Å for Ag and 0.6 Å for Mg", "bare_work_function_eV": 3.93}, "film": {"formula": "FePt", "space_group": "P4/mmm", "lattice_lengths_A": [2.727, 2.727, 3.709], "face": "(101)", "cells_in_the_ending": 1, "outer_planes_before_relaxing": "FePt, FePt at 2.2 Å", "on_the_relaxed_bare_face": "each element's outermost atom lies at a depth of 0.0 Å for Fe and 0.2 Å for Pt", "note": "The lattice lengths are the unstrained crystal's, and the bare levels the strained film's.", "bare_work_function_eV": 4.79}, "fit": "3 cells of FePt(101) on 2 of MgAg(111), with [10-1] along [10-1], in 37.4 Å² and 64 atoms; the film is strained by +0.9% and −1.6% in the plane and +0.4% along its normal", "values": {"work_of_separation_J_per_m2": 2.59, "shortest_distance_across_A": 2.66, "contact_potential_eV": 0.87}, "standard_errors": {"work_of_separation_J_per_m2": 0.06, "contact_potential_eV": 0.24, "shortest_distance_across_A": 0.05}, "definitions": {"work_of_separation_J_per_m2": "The energy to part the interface into two relaxed slabs, with the film still strained.", "shortest_distance_across_A": "The shortest distance between an atom of the substrate and one of the film.", "contact_potential_eV": "The film's work function less the substrate's, on the bare faces that join.", "standard_errors": "Rough allowances for tied endings, a field in a slab, charge in r²SCAN's bands or a semimetal's gap on the k-mesh. They aren't statistical, and leave out the method's own error."}, "search": ["the learned potential PET-MAD, with D3's dispersion, relaxed 32 placings of 2 pairs of endings, and has a work of separation of 2.90 J/m² for this one", "MgAg ends, before relaxing and in one cell of its face, in Ag, Mg at 0.9 Å, Ag at 1.9 Å, Mg at 2.8 Å", "FePt ends, before relaxing and in one cell of its face, in FePt, FePt at 2.2 Å", "FePt's (101) is (111) on the fcc-like axes that are often used for it", "the potential has no spin, and was given Cr in place of Fe", "in the search, ferromagnetic FePt kept its bulk's structure throughout"], "other_endings": ["in the same DFT with MgAg ending in Mg, Ag at 0.9 Å, Mg at 1.9 Å, Ag at 2.8 Å, which ranks 0.12 J/m² behind: contact potential +1.35 eV and work of separation 2.47 J/m², with a bare work function of 3.45 eV for MgAg and Pt–Mg nearest across (its joined cell's furthest atom, of Mg, moved 0.34 Å)", "another pair of endings ties with the first, in this ranking or in the potential's alone, so its values could have come first"], "bonding": "shortest distance across 2.66 Å (Fe–Ag, the film's atom first); contacts within 1.17 times their covalent radii and 0.7 Å of both atoms' shortest: Fe–Ag 8.0 per nm² at 2.66–2.68 Å, Pt–Ag 8.0 per nm² at 2.73 Å, Pt–Mg 8.0 per nm² at 2.78–2.80 Å, Fe–Mg 8.0 per nm² at 3.00–3.04 Å", "structure": {"cell_A": [[4.647, 0.0, 0.0], [0.0, 8.049, 0.0], [0.0, 0.0, 38.4]], "symbols": "Mg Ag Mg Ag Mg Ag Mg Ag Mg Ag Mg Ag Mg Ag Mg Ag Mg Ag Mg Ag Mg Ag Mg Ag Mg Ag Mg Ag Fe Pt Fe Pt Fe Pt Fe Pt Fe Pt Fe Pt Fe Pt Fe Pt Fe Pt Fe Pt Fe Pt Fe Pt Fe Pt Fe Pt Fe Pt Fe Pt Fe Pt Fe Pt", "substrate_atoms": 28, "positions_from_the_learned_potential_A": [[0.0, 2.69, 6.67], [2.33, 1.34, 7.63], [0.0, 0.0, 8.46], [4.65, 2.68, 9.46], [2.32, 1.34, 10.41], [4.64, 0.0, 11.33], [0.0, 2.68, 12.27], [2.32, 1.34, 13.22], [0.01, 0.01, 14.19], [0.01, 2.7, 15.15], [2.36, 1.34, 15.92], [0.07, 0.02, 17.13], [4.59, 2.71, 18.21], [2.27, 1.37, 18.49], [2.33, 6.71, 6.67], [0.0, 5.37, 7.63], [2.32, 4.02, 8.46], [2.32, 6.71, 9.46], [0.0, 5.37, 10.41], [2.32, 4.02, 11.33], [2.32, 6.71, 12.27], [4.65, 5.37, 13.22], [2.33, 4.03, 14.17], [2.33, 6.71, 15.14], [4.64, 5.39, 15.93], [2.3, 4.03, 17.04], [2.45, 6.72, 18.26], [0.13, 5.39, 18.51], [2.01, 1.36, 31.73], [4.33, 2.7, 31.73], [3.64, 1.36, 29.53], [1.32, 2.7, 29.53], [0.62, 1.36, 27.32], [2.95, 2.7, 27.32], [2.25, 1.36, 25.11], [4.58, 2.7, 25.11], [3.88, 1.36, 22.91], [1.56, 2.7, 22.91], [0.87, 1.36, 20.7], [3.19, 2.7, 20.7], [2.01, 4.04, 31.73], [4.33, 5.39, 31.73], [3.64, 4.04, 29.53], [1.32, 5.39, 29.53], [0.62, 4.04, 27.32], [2.95, 5.39, 27.32], [2.25, 4.04, 25.11], [4.58, 5.39, 25.11], [3.88, 4.04, 22.91], [1.56, 5.39, 22.91], [0.87, 4.04, 20.7], [3.19, 5.39, 20.7], [2.01, 6.73, 31.73], [4.33, 0.02, 31.73], [3.64, 6.73, 29.53], [1.32, 0.02, 29.53], [0.62, 6.73, 27.32], [2.95, 0.02, 27.32], [2.25, 6.73, 25.11], [4.58, 0.02, 25.11], [3.88, 6.73, 22.91], [1.56, 0.02, 22.91], [0.87, 6.73, 20.7], [3.19, 0.02, 20.7]], "relaxed_positions_A": [[0.0, 2.69, 6.67], [2.33, 1.34, 7.63], [0.0, 0.0, 8.46], [4.65, 2.68, 9.46], [2.32, 1.34, 10.41], [4.64, 0.0, 11.33], [0.0, 2.68, 12.27], [2.32, 1.34, 13.22], [0.0, -0.0, 14.2], [-0.0, 2.68, 15.2], [2.35, 1.34, 15.96], [0.07, -0.0, 17.12], [4.54, 2.7, 18.23], [2.2, 1.39, 18.54], [2.33, 6.71, 6.67], [0.0, 5.37, 7.63], [2.32, 4.02, 8.46], [2.32, 6.71, 9.46], [0.0, 5.37, 10.41], [2.32, 4.02, 11.33], [2.32, 6.71, 12.27], [4.65, 5.37, 13.22], [2.33, 4.02, 14.19], [2.33, 6.7, 15.21], [4.64, 5.38, 15.97], [2.3, 4.04, 17.1], [2.52, 6.73, 18.33], [0.22, 5.37, 18.59], [2.02, 1.35, 31.7], [4.34, 2.69, 31.7], [3.65, 1.35, 29.5], [1.33, 2.69, 29.5], [0.63, 1.35, 27.29], [2.96, 2.69, 27.29], [2.27, 1.35, 25.09], [4.58, 2.69, 25.11], [3.83, 1.35, 22.91], [1.53, 2.69, 22.92], [0.79, 1.33, 20.8], [3.23, 2.7, 20.71], [2.02, 4.03, 31.7], [4.34, 5.37, 31.7], [3.65, 4.03, 29.5], [1.33, 5.37, 29.5], [0.63, 4.03, 27.29], [2.96, 5.37, 27.29], [2.26, 4.04, 25.09], [4.58, 5.37, 25.11], [3.81, 4.04, 22.93], [1.5, 5.37, 22.9], [0.85, 3.97, 20.77], [3.11, 5.36, 20.67], [2.02, 6.72, 31.7], [4.34, 0.01, 31.7], [3.65, 6.72, 29.5], [1.33, 0.01, 29.5], [0.63, 6.72, 27.29], [2.96, 0.01, 27.29], [2.27, 6.71, 25.08], [4.59, 0.01, 25.1], [3.82, 6.71, 22.89], [1.54, 0.01, 22.92], [0.78, 6.76, 20.8], [3.18, 0.0, 20.69]], "largest_force_eV_per_A": 0.061}, "run_times": ["structure search with the learned potential PET-MAD and D3 (64 atoms): 117 s on 16 vCPUs (AMD EPYC).", "r²SCAN+rVV10 relaxation of a slab in our DFT code, 5 runs (28 to 64 atoms): 32 to 1,065 s each on 16 vCPUs (Intel Xeon).", "r²SCAN+rVV10 single point of a slab in our DFT code, 5 runs (28 to 64 atoms): 38 to 438 s each on 16 vCPUs (Intel Xeon)."]}